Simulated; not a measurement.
{"formula": "Ca2Rh4Sb3As", "space_group": "P-4m2", "property": "relaxed structure and formation energy", "method": {"name": "r²SCAN", "program": "dft", "known_error": "On compounds other than oxides and halides in our tests, it missed measured formation enthalpies by 0.06 eV per atom and volumes by 1.6% on average. Its competing phases and elements may have used any of our builds. Put on one zero, their energies agreed within 0.13 meV per atom in nine of ten, but about one magnetic run in fifty ended in another state."}, "notes": ["A learned potential took the relaxation's first steps, and DFT finished it. No distortion of lower symmetry was looked for, except any that an order of spins or orbitals brings, so the crystal may be unstable against one.", "The values with spin–orbit coupling rest on a further run, with no atom moved. All the others leave it out.", "The hull is built from a list of measured and predicted phases of these elements, in the same method. Most of those were relaxed by a learned potential and then loosely by DFT, which in a few left the potential's cell as it was.", "In our tests the cohesive energies of 22 transition metals missed by 0.4 eV per atom on average, and a compound carries its elements' errors in proportion.", "The states at the Fermi level are averaged over about 0.1 eV.", "A label such as Rh1 counts that element's sites, in the structure's order.", "Our list of phases has no other structure of this formula, so none was compared."], "values": {"formation_energy_eV_per_atom": -0.746, "energy_above_hull_meV_per_atom": 64, "cohesive_energy_eV_per_atom": 4.39, "band_gap_eV": 0.0, "states_at_fermi_level_per_eV_per_atom": 0.56, "unenhanced_sommerfeld_coefficient_mJ_per_K2_per_mol_of_atoms": 1.31, "density_g_per_cm3": 7.55, "volume_Å3_per_atom": 20.5, "magnetic_order": "none", "formation_energy_with_spin_orbit_eV_per_atom": -0.742, "band_gap_with_spin_orbit_eV": 0.0, "states_at_fermi_level_with_spin_orbit_per_eV_per_atom": 0.55, "dimensions_of_bonding": 3, "is_polar": false, "nearest_neighbours_Å": {"Rh–As": 2.55, "Rh–Sb": 2.55, "Ca–Rh": 3.37}, "neighbours": {"Ca": "8 Rh (4 at 3.37 and 4 at 3.50 Å), 6 Sb at 3.37 Å and 2 As at 3.37 Å", "Rh1 and Rh2": "4 Sb at 2.63 Å, 4 Rh at 3.12 Å and 4 Ca at 3.50 Å", "Rh3": "3 Sb (2 at 2.55 and 1 at 2.57 Å), 2 As at 2.55 Å and 4 Ca at 3.37 Å", "Sb1": "4 Rh at 2.55 Å, 4 As at 3.12 Å and 4 Ca at 3.37 Å", "Sb2": "5 Rh (1 at 2.57 and 4 at 2.63 Å) and 4 Ca at 3.37 Å", "As": "4 Rh at 2.55 Å, 4 Sb at 3.12 Å and 4 Ca at 3.37 Å"}, "lowest_mixture_of_other_formulas": [{"formula": "Ca4Rh7Sb6", "space_group": "Im-3m", "share_of_atoms": 0.463, "formation_energy_eV_per_atom": -0.829, "structure_is_from": "Alexandria"}, {"formula": "RhSb", "space_group": "Pnma", "share_of_atoms": 0.274, "formation_energy_eV_per_atom": -0.524, "structure_is_from": "the Materials Project"}, {"formula": "Ca5Rh19As12", "space_group": "P-62m", "share_of_atoms": 0.138, "formation_energy_eV_per_atom": -0.804, "structure_is_by_analogy": true}, {"formula": "Ca4As3", "space_group": "Pbam", "share_of_atoms": 0.126, "formation_energy_eV_per_atom": -1.372, "structure_is_from": "the Materials Project"}], "energy_above_that_mixture_meV_per_atom": 64}, "structure": {"cell": {"a": 4.408, "c": 10.551}, "sites": [["Ca", "2g", 0, 0.5, 0.2578], ["Rh", "1a", 0, 0, 0], ["Rh", "1b", 0.5, 0.5, 0], ["Rh", "2g", 0, 0.5, 0.6206], ["Sb", "1c", 0.5, 0.5, 0.5], ["Sb", "2g", 0, 0.5, 0.8644], ["As", "1d", 0, 0, 0.5]], "relaxed_in": "r²SCAN", "before_relaxation": {"source": "a calculated one from the Alexandria database", "space_group": "P-4m2", "cell": {"a": 4.409, "c": 10.763}, "sites": [["Ca", "2g", 0, 0.5, 0.2576], ["Rh", "1a", 0, 0, 0], ["Rh", "1b", 0.5, 0.5, 0], ["Rh", "2g", 0, 0.5, 0.624], ["Sb", "1c", 0.5, 0.5, 0.5], ["Sb", "2g", 0, 0.5, 0.8642], ["As", "1d", 0, 0, 0.5]]}}, "notes_on_the_results": {"notes": ["Through its 4 As, Sb1 shares edges with 4 Sb, and corners with 4 Sb (Sb–As–Sb 180°). That count leaves out Ca and Rh.", "The formation energy is relative to fcc Ca, fcc Rh, rhombohedral Sb and black As (not its usual form).", "No lower state came from starting with parallel or opposed spins. The first, coarse run had moments, which died in the relaxation."]}, "run_times": {"relaxation_and_ground_state": ["The learned potential PET-MAD, first guess at the structure, which DFT may not use (10 atoms): 15 s on 4 vCPUs (Intel Xeon).", "r²SCAN single point, 9 runs (10 atoms): from 14 s (192 k-points, light settings) to 31 s (432 k-points) on 4 vCPUs (AMD EPYC), summing to 3.4 min.", "r²SCAN single point, 3 runs (20 atoms, spin-polarised, light settings): from 24 s (98 k-points) to 41 s (128 k-points) on 16 vCPUs (AMD EPYC), summing to 92 s.", "r²SCAN relaxation, 2 runs (10 atoms, 196 k-points, spin-polarised, 6 steps): 26 to 27 s each on 16 vCPUs (AMD EPYC).", "r²SCAN single point with band energies (10 atoms, 256 k-points, bands at 121 k-points): 18 s on 16 vCPUs (AMD EPYC).", "r²SCAN single point with density of states (10 atoms, 147 k-points, 1,176-point k-mesh for the density of states): 15 s on 16 vCPUs (AMD EPYC).", "r²SCAN+SOC single point with density of states (10 atoms, 147 k-points, 1,176-point k-mesh for the density of states): 43 s on 16 vCPUs (AMD EPYC).", "Together these used 74 vCPU-minutes."]}}